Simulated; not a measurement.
{"formula": "Rb6TeO6", "space_group": "R-3", "property": "relaxed structure and formation energy", "method": {"name": "r²SCAN", "program": "dft", "known_error": "On oxides and halides in our tests, it missed measured formation enthalpies by 0.07 eV per atom and volumes by 1% on average. Its competing phases and elements may have used any of our builds. Put on one zero, their energies agreed within 0.13 meV per atom in nine of ten, but about one magnetic run in fifty ended in another state."}, "notes": ["A learned potential took the relaxation's first steps, and DFT finished it. No distortion of lower symmetry was looked for, except any that an order of spins or orbitals brings, so the crystal may be unstable against one.", "The values with spin–orbit coupling rest on a further run, with no atom moved. All the others leave it out.", "The hull is built from a list of measured and predicted phases of these elements, in the same method. Most of those were relaxed by a learned potential and then loosely by DFT, which in a few left the potential's cell as it was.", "The formation energy is relative to bcc Rb, trigonal Te and O₂ molecules.", "Our list of phases has no other structure of this formula, so none was compared.", "The gap in r²SCAN is typically 20 to 30% too narrow, by our tests."], "values": {"formation_energy_eV_per_atom": -1.441, "energy_above_hull_meV_per_atom": 4, "cohesive_energy_eV_per_atom": 3.27, "band_gap_eV": 1.88, "gap_is_direct": false, "least_direct_gap_eV": 1.9, "density_g_per_cm3": 4.57, "volume_Å3_per_atom": 20.56, "magnetic_order": "none", "formation_energy_with_spin_orbit_eV_per_atom": -1.436, "band_gap_with_spin_orbit_eV": 1.88, "least_direct_gap_with_spin_orbit_eV": 1.9, "dimensions_of_bonding": 3, "is_polar": false, "nearest_neighbours_Å": {"Te–O": 1.98, "Rb–O": 2.7}, "neighbours": {"Rb": "5 O (4 at 2.70 to 2.80 and 1 at 3.28 Å)", "Te": "6 O at 1.98 Å [TeO₆ octahedron]", "O": "1 Te at 1.98 Å and 5 Rb (4 at 2.70 to 2.80 and 1 at 3.28 Å)"}, "shortest_distances_of_other_pairs_Å": {"Rb–Rb": 3.52}, "lowest_mixture_of_other_formulas": [{"formula": "Rb4TeO5", "space_group": "P-1", "share_of_atoms": 0.769, "formation_energy_eV_per_atom": -1.56, "structure_is_by_analogy": true}, {"formula": "Rb2O", "space_group": "Fm-3m", "share_of_atoms": 0.231, "formation_energy_eV_per_atom": -1.059, "structure_is_from": "the Materials Project"}], "energy_above_that_mixture_meV_per_atom": 4}, "structure": {"cell": {"a": 10.278, "c": 8.767}, "sites": [["Rb", "18f", 0.0466, 0.2537, 0.6664], ["Te", "3a", 0, 0, 0], ["O", "18f", 0.0317, 0.1707, 0.1306]], "relaxed_in": "r²SCAN", "before_relaxation": {"source": "a calculated one, made by putting other elements into a structure from the Materials Project or the Crystallography Open Database and relaxing it with the learned potential PET-OMat", "space_group": "R-3", "cell": {"a": 10.423, "c": 9.202}, "sites": [["Rb", "18f", 0.0506, 0.2539, 0.6759], ["Te", "3a", 0, 0, 0], ["O", "18f", 0.0354, 0.1724, 0.1264]]}}, "notes_on_the_results": {"notes": ["The relaxed crystal is itself among the listed phases, one built by analogy with a form of Li₆TeO₆.", "No moments survive from a start with parallel spins.", "The band gap is indirect, from the zone-boundary point k = (0.5, 0, 0.5) to Γ. The least direct gap lies at Γ. Here k is in the reciprocal axes of the conventional cell."]}, "run_times": {"relaxation_and_ground_state": ["The learned potential PET-MAD, first guess at the structure, which DFT may not use (13 atoms): 12 s on 4 vCPUs (Intel Xeon).", "r²SCAN single point, 3 runs (13 atoms): from 9 s (3×3×3 k-mesh) to 30 s (160 k-points) on 4 vCPUs (Intel Xeon), summing to 58 s.", "r²SCAN relaxation (13 atoms, 54 k-points, 6 steps): 4 s on 16 vCPUs (AMD EPYC).", "r²SCAN single point with band energies, 2 runs (13 atoms, 54 k-points): 18 s (bands at 35 k-points) and 21 s (bands at 52 k-points) on 4 vCPUs (Intel Xeon).", "r²SCAN+SOC single point with band energies (13 atoms, 3×3×3 k-mesh, bands at 7 k-points): 4 s on 16 vCPUs (AMD EPYC).", "Together these used 9.4 vCPU-minutes."]}}